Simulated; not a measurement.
{"formula": "K6Si2OS6", "space_group": "P2_1/c", "property": "surface energy and band edges", "of": {"face": "(1 1 -1)", "termination": "half a plane of K, with K at 0.76 Å, half a plane of K at 0.92 Å and S at 1.31 Å beneath it as cut"}, "method": {"name": "r²SCAN+rVV10 on a slab, with HSE06 for the band edges that are marked so", "program": "dft", "known_error": "In our tests on ten faces, ionisation energies were on average 0.4 eV off in HSE06 and 0.8 in r²SCAN, and up to 1.1 and 1.7 too low (MgO), and seven faces' affinities 0.3 and 0.4 eV off on average, and up to 0.9 and 1.2; the surface energy is untested."}, "notes": ["The band edges are the crystal's own, and leave out the face's states in the gap.", "The cut isn't flat, but goes round some atoms.", "The cut breaks 18.6 K–S (3.11 to 3.75 Å) and 3.1 K–O (3.50 to 3.58 Å) bonds per nm², for the two new faces together.", "The slab is bare and stoichiometric. A learned potential (PET-OMat) chose its cut and starting positions, from which r²SCAN+rVV10 relaxed it, with its middle held. A reconstruction may have been missed.", "The remaining notes are on the crystal's structure and ground state.", "The gap in r²SCAN+rVV10 is typically 20 to 30% too narrow, by our tests."], "caution": "Some of these results are doubtful; see the notes after them.", "values": {"surface_energy_J_per_m2": 0.38, "ionisation_energy_eV": 3.84, "electron_affinity_eV": 0.0, "ionisation_energy_hse06_eV": 4.26, "electron_affinity_hse06_eV": -0.19, "gap_at_face_eV": 2.9, "filled_surface_states_above_valence_top_eV": 0.19, "empty_surface_states_below_conduction_bottom_eV": 0.75, "tensile_surface_stress_averaged_over_directions_N_per_m": 0.2, "outer_atoms_move_out_from_slab_middle_A": {"K": -0.69}}, "structure": {"cell": {"a": 8.623, "b": 11.625, "c": 8.285, "beta": 111.44}, "sites": [["K", "4e", 0.0494, 0.2195, 0.6916], ["K", "4e", 0.2692, 0.5629, 0.2821], ["K", "4e", 0.4954, 0.1707, 0.4892], ["Si", "4e", 0.1851, 0.5106, 0.6508], ["O", "2a", 0, 0, 0], ["S", "4e", 0.1623, 0.0237, 0.3925], ["S", "4e", 0.259, 0.682, 0.6312], ["S", "4e", 0.3313, 0.1161, 0.0885]], "relaxed_in": "r²SCAN+rVV10", "starting_structure": "a calculated one from the Materials Project", "slab": {"atoms": 90, "thickness_A": 18.0, "surface_cell": {"a": 9.53, "b": 14.27, "gamma": 108.2}}}, "ground_state": {"method": "r²SCAN+rVV10", "program": "dft", "energy_above_hull_meV_per_atom": 0, "magnetic_order": "none"}, "notes_on_the_results": {"notes": ["Relaxing moves K atoms by up to 1.4 Å, so the values are of a face that has rearranged, and may no longer end as it was cut.", "The lowest of the face's empty states lies only 0.75 eV under the vacuum level, and so may reach well outside the face.", "Another cut of this face, which the learned potential puts about as low or lower, wasn't calculated to the end or failed a check."]}, "run_times": {"this_property": ["The learned potential PET-OMat, first guess at the structure, which DFT may not use (30 atoms): 13 s on 4 vCPUs (AMD EPYC).", "The learned potential PET-OMat, screening and relaxations of candidate slabs, 3 runs (at most 128 atoms): from 3.4 min (1 face) to 16 min (14 faces) on 16 vCPUs, summing to 24 min.", "r²SCAN+rVV10 relaxation in a fixed cell, 10 runs (4 k-points, cell with vacuum): from 17 s (30 atoms, 6 steps) to 1.8 min (90 atoms, 9 steps) on 16 vCPUs (AMD EPYC), summing to 10 min.", "r²SCAN+rVV10 single point, 14 runs: from 9 s (30 atoms, 18 k-points) to 54 s (90 atoms, 6 k-points, cell with vacuum) on 16 vCPUs (AMD EPYC), summing to 6.9 min.", "r²SCAN+rVV10 single point (30 atoms, 4 k-points, cell with vacuum): 33 s on 4 vCPUs (AMD EPYC).", "r²SCAN+rVV10 single point with band energies, 6 runs: from 7 s (30 atoms, 12 k-points, bands at 1 k-point) to 2.2 min (90 atoms, 6 k-points, bands at 14 k-points, cell with vacuum) on 16 vCPUs (AMD EPYC), summing to 8.2 min.", "r²SCAN+rVV10 single point with band energies (30 atoms, 8 k-points, bands at 1 k-point): 25 s on 4 vCPUs (AMD EPYC).", "HSE06 single point (30 atoms, 8 k-points): 20 s on 32 vCPUs (AMD EPYC).", "HSE06 single point, 2 runs (cell with vacuum): 35 s (30 atoms, 4 k-points) and 92 s (60 atoms, 2 k-points) on 16 vCPUs (AMD EPYC).", "Together these used 14 vCPU-hours.", "These runs were for 5 cuts of its faces together."]}}